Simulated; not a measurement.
{"formula": "Ba21Al40", "space_group": "P31m", "property": "relaxed structure and formation energy", "method": {"name": "r²SCAN", "program": "dft", "known_error": "On alloys and other crystals with few anions or none in our tests, it missed measured formation enthalpies by 0.05 eV per atom and volumes by 1.5% on average. Its competing phases and elements may have used one too. Put on one zero, their energies agreed within 0.13 meV per atom in nine of ten, but about one magnetic run in fifty ended in another state."}, "notes": ["A learned potential took the relaxation's first steps, and DFT finished it. No distortion of lower symmetry was looked for, except any that an order of spins or orbitals brings, so the crystal may be unstable against one.", "The hull is built from a list of measured and predicted phases of these elements, in the same method. Most of those were relaxed by a learned potential and then loosely by DFT, which in a few left the potential's cell as it was.", "The states at the Fermi level are averaged over about 0.1 eV.", "A label such as Ba1 counts that element's sites, in the structure's order.", "The formation energy is relative to bcc Ba and fcc Al.", "Our list of phases has no other structure of this formula, so none was compared."], "structure": {"cell": {"a": 10.588, "c": 17.35}, "sites": [["Ba", "1a", 0, 0, 0], ["Ba", "1a", 0, 0, 0.2161], ["Ba", "2b", "1/3", "2/3", 0.0012], ["Ba", "2b", "1/3", "2/3", 0.2173], ["Ba", "3c", 0.3218, 0, 0.7153], ["Ba", "3c", 0.328, 0, 0.3214], ["Ba", "3c", 0.3326, 0, 0.93], ["Ba", "3c", 0.6647, 0, 0.4299], ["Ba", "3c", 0.6717, 0, 0.642], ["Al", "1a", 0, 0, 0.4263], ["Al", "1a", 0, 0, 0.6278], ["Al", "1a", 0, 0, 0.7907], ["Al", "2b", "1/3", "2/3", 0.4207], ["Al", "2b", "1/3", "2/3", 0.6701], ["Al", "3c", 0.1979, 0, 0.5289], ["Al", "3c", 0.4905, 0, 0.1102], ["Al", "3c", 0.6654, 0, 0.2238], ["Al", "3c", 0.6718, 0, 0.9956], ["Al", "3c", 0.754, 0, 0.8455], ["Al", "6d", 0.1548, 0.3333, 0.112], ["Al", "6d", 0.1652, 0.5017, 0.5382], ["Al", "6d", 0.1865, 0.6652, 0.8111]], "relaxed_in": "r²SCAN", "before_relaxation": {"source": "a measured one from the Crystallography Open Database", "space_group": "P31m", "cell": {"a": 10.568, "c": 17.205}, "sites": [["Ba", "1a", 0, 0, 0], ["Ba", "1a", 0, 0, 0.2165], ["Ba", "2b", "1/3", "2/3", 0.0031], ["Ba", "2b", "1/3", "2/3", 0.2184], ["Ba", "3c", 0.3228, 0, 0.7161], ["Ba", "3c", 0.3295, 0, 0.3225], ["Ba", "3c", 0.3321, 0, 0.9318], ["Ba", "3c", 0.665, 0, 0.4299], ["Ba", "3c", 0.6706, 0, 0.644], ["Al", "1a", 0, 0, 0.4224], ["Al", "1a", 0, 0, 0.6311], ["Al", "1a", 0, 0, 0.789], ["Al", "2b", "1/3", "2/3", 0.4195], ["Al", "2b", "1/3", "2/3", 0.6699], ["Al", "3c", 0.1942, 0, 0.5291], ["Al", "3c", 0.4892, 0, 0.1114], ["Al", "3c", 0.6658, 0, 0.2255], ["Al", "3c", 0.6691, 0, 0.9924], ["Al", "3c", 0.7591, 0, 0.8438], ["Al", "6d", 0.1551, 0.3328, 0.1119], ["Al", "6d", 0.1637, 0.5, 0.5378], ["Al", "6d", 0.1832, 0.6635, 0.8145]]}}, "values": {"formation_energy_eV_per_atom": -0.298, "energy_above_hull_meV_per_atom": 0, "cohesive_energy_eV_per_atom": 3.35, "band_gap_eV": 0.0, "states_at_fermi_level_per_eV_per_atom": 0.39, "unenhanced_sommerfeld_coefficient_mJ_per_K2_per_mol_of_atoms": 0.91, "density_g_per_cm3": 3.91, "volume_Å3_per_atom": 27.61, "magnetic_order": "none", "dimensions_of_bonding": 3, "is_polar": true, "nearest_neighbours_Å": {"Al–Al": 2.64, "Ba–Al": 3.48}, "neighbours": {"Ba1 and Ba5": "13 Al at 3.48 to 3.82 Å and 4 Ba at 3.67 to 3.92 Å", "Ba2, Ba4 and Ba8": "10 Al at 3.52 to 3.65 Å and 4 Ba at 3.68 to 4.03 Å", "Ba3": "12 Al at 3.56 to 3.64 Å and 4 Ba (3 at 3.74 and 1 at 3.75 Å)", "Ba6": "12 Al at 3.85 to 4.17 Å and 6 Ba at 3.92 to 4.03 Å", "Ba7": "12 Al at 3.49 to 3.77 Å and 4 Ba (2 at 3.73 and 2 at 3.74 Å)", "Ba9": "12 Al at 3.48 to 3.64 Å and 4 Ba (2 at 3.67, 1 at 3.68 and 1 at 3.92 Å)", "Al1": "3 Al at 2.75 Å and 7 Ba (3 at 3.55, 1 at 3.65 and 3 at 3.92 Å) [1 more Al at 3.50 Å]", "Al2, Al6 and Al9": "4 Al at 2.71 to 2.83 Å and 6 Ba at 3.48 to 3.85 Å [more Al from 3.50 Å]", "Al3": "4 Al (3 at 2.77 and 1 at 2.83 Å) and 4 Ba (1 at 3.63 and 3 at 3.65 Å)", "Al4": "3 Al at 2.70 Å and 7 Ba (3 at 3.52, 1 at 3.53 and 3 at 3.95 Å)", "Al5": "6 Al at 2.89 Å and 6 Ba (3 at 3.59 and 3 at 3.68 Å) [icosahedron]", "Al7": "6 Al (4 at 2.70 to 2.86 and 2 at 3.25 Å) and 6 Ba (5 at 3.55 to 3.60 and 1 at 4.05 Å) [distorted icosahedron]", "Al8": "3 Al (1 at 2.70 and 2 at 2.71 Å) and 7 Ba at 3.52 to 3.95 Å", "Al10 and Al13": "4 Al at 2.64 to 2.89 Å and 6 Ba at 3.49 to 3.82 Å [more Al from 3.42 Å]", "Al11": "6 Al (4 at 2.71 to 2.86 and 2 at 3.25 to 3.27 Å) and 6 Ba at 3.55 to 3.98 Å [distorted icosahedron]", "Al12": "6 Al at 2.70 to 3.05 Å and 6 Ba (5 at 3.55 to 3.61 and 1 at 4.17 Å) [icosahedron]"}, "lowest_mixture_of_other_formulas": [{"formula": "Ba7Al10", "space_group": "R-3m", "share_of_atoms": 0.681, "formation_energy_eV_per_atom": -0.299, "structure_is_from": "the Materials Project"}, {"formula": "BaAl4", "space_group": "I4/mmm", "share_of_atoms": 0.319, "formation_energy_eV_per_atom": -0.28, "structure_is_from": "the Materials Project"}], "energy_above_that_mixture_meV_per_atom": -5}, "measured": ["Measured at an unlisted temperature: a = 10.568 Å and c = 17.205 Å (Amerioun et al., Inorganic Chemistry, 2004; COD 4311318). The relaxed volume is 1.2% larger. In the measured cell, the relaxed fractional coordinates put every atom within 0.08 Å of its measured place.", "Measured: volume 27.28 Å³/atom (293 K, diffraction)."], "notes_on_the_results": {"notes": ["The relaxed crystal is itself among the listed phases, one from the Materials Project, and the Materials Project or the COD lists a sample in its space group.", "No lower state came from starting with parallel or opposed spins."]}, "run_times": {"relaxation_and_ground_state": ["The learned potential PET-MAD, first guess at the structure, which DFT may not use (61 atoms): 13 s on 4 vCPUs (Intel Xeon).", "r²SCAN single point, 15 runs: from 22 s (61 atoms, 32 k-points, light settings) to 75 s (61 atoms, 32 k-points, spin-polarised, light settings) on 16 vCPUs (AMD EPYC), summing to 13 min.", "r²SCAN relaxation (61 atoms, 24 k-points, 5 steps): 57 s on 16 vCPUs (AMD EPYC).", "r²SCAN single point with band energies (61 atoms, 48 k-points, bands at 38 k-points): 1.7 min on 16 vCPUs (AMD EPYC).", "Together these used 4.2 vCPU-hours."]}}